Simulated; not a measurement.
{"reaction": "ScCl2(NMe2) → ScCl2 + NMe2", "what": "Loss of NMe2 from dichloro(dimethylamido)scandium as a radical, in the gas", "ligands": {"NMe2": "dimethylamido"}, "about": "Each species is calculated as one uncharged molecule in vacuum, in its lowest form found, whatever its form in a real solid, liquid or vapour. Molecules are chosen to fill series, and some have never been made.", "series": ["Loss of NMe2 from MCl2(NMe2) as a radical, in the gas", "Loss of X from ScCl2X as a radical, in the gas", "Loss of NMe2 from Sc(NMe2)Z2 as a radical, in the gas"], "method": {"program": "The DFT code, in Gaussian basis sets, with all electrons and scalar relativity (X2C).", "structures": "Shapes, conformers and spins were searched with the learned potential OrbMol-v2. The lowest few of each spin were then relaxed in PBE0-D3(BJ), which also gave the harmonic vibrations. That used x2c-TZVPPall on C and H, and the energies' basis on other atoms.", "energies": "Single points on those structures, each with a search for lower electronic states, in x2c-TZVPPall (quadruple zeta from K on) with added diffuse functions, and with no counterpoise correction. Open shells are unrestricted, and so is a singlet where that lowers it. Each species has the spin that is lowest in ωB97M-V, which is the main method. ωB97M(2) is a double hybrid. Its second-order term can fail badly for a partly filled d shell, above all in the first row.", "CCSD(T)": "On restricted Hartree–Fock orbitals, in x2c-TZVPPall, plus MP2's change on going to x2c-QZVPPall with added diffuse functions. Hf to Hg instead have cc-pwCVTZ-PP and cc-pwCVQZ-PP, with core potentials. The valence is correlated, with any shells just under it, and the rest is frozen. It isn't extrapolated to a complete basis.", "thermal_terms": "An ideal gas at 1 bar, of rigid rotors with PBE0-D3(BJ)'s unscaled harmonic vibrations. The entropy of modes under about 100 cm⁻¹ is damped by Grimme's formula. Only one conformer counts, so entropies and free energies of floppy molecules are rough. All the methods share these terms, and the spin–orbit shift.", "charges_and_bond_orders": "Intrinsic charges and spin populations come from the DFT code's own form of intrinsic atomic orbitals, and bond orders are Wiberg–Mayer indices in similar orbitals.", "spin_orbit_coupling": "Only degenerate radicals' first-order lowering is counted, from their PBE0 orbitals, or for a free atom from the DFT code's built-in PBE atom."}, "check_against_measurements": "This reaction counts as unchecked, as the check had too few cases like it. On 30 measured transition metals' bond enthalpies (nearly all to F, Cl or methyl, and none of them to Zr or Hf), ωB97M-V is off by a mean of 18 kJ/mol (4.8%), and passes the marks that were set beforehand.", "check_of_the_search": "Of 139 random reactions that were searched again, with 2.5 times the effort and other random starts, 0 of 263 species and 2 of 32 saddles came out over 4 kJ/mol lower. The largest fall in a barrier was 41 kJ/mol (13%). The reaction enthalpies moved by a mean of 0.1 kJ/mol (0.04%). That leaves out 1 whose repeat hadn't ended.", "products_less_reactants": {"enthalpy_at_298_K_kJ_per_mol": {"ωB97M-V": 365.7, "PBE0-D3(BJ)": 363.1, "r²SCAN-D4": 361.0, "ωB97M(2)": 379.0, "CCSD(T)": 388.8}, "agreement": "The 5 values agree on its sign. They span 28 kJ/mol, or 8% of ωB97M-V's.", "its_parts_kJ_per_mol": {"ωB97M-V electronic energy": 376.7, "spin–orbit shift": 0.0, "PBE0-D3(BJ) zero-point energy": -12.3, "heating to 298 K": 1.3}, "PBE0-D3(BJ)_entropy_at_298_K_J_per_mol_K": 181, "ωB97M-V_Gibbs_energy_at_1_bar_kJ_per_mol": {"298 K": 312, "500 K": 274, "700 K": 237}, "D3(BJ)_dispersion's_part_of_PBE0's_value_kJ_per_mol": 11.9}, "the_broken_bond_in_PBE0-D3(BJ)": {"ligand": "NMe2", "distances_Å": {"Sc–N": 1.937}, "bond_order": 1.06, "relaxed_force_constant_N_per_m": 315, "ligand's_intrinsic_charge_e": -0.3, "ligand's_Bader_charge_e": -0.53, "electronic_energy_to_part_the_unrelaxed_fragments_kJ_per_mol": 377, "their_relaxation_afterwards_kJ_per_mol": {"the rest": -2, "the ligand": -2}}, "ceilings_on_the_rate": {"method": "A rough ceiling, as no path was searched: the equilibrium constant, times the rate at which the two products would rejoin if every collision of hard spheres 5 Å across did so, and at most kT/h. A barrier to rejoining, a change of spin or the need to line up makes the real rate lower, perhaps by powers of ten. It's the forward rate alone, in the high-pressure limit, so a small molecule at a reactor's pressure can be far slower, and a surface far faster. The rates aren't checked against measurements, and an error of 10 kJ/mol changes one 8-fold at 300 °C. The methods share their entropies, whose error can be tenfold too, and isn't in the spread.", "200 °C": {"log10_of_the_rate_per_s": {"ωB97M-V": -21.0, "PBE0-D3(BJ)": -20.7, "r²SCAN-D4": -20.5, "ωB97M(2)": -22.5, "CCSD(T)": -23.5}, "spread_across_methods_in_powers_of_ten": 3.1, "in_ωB97M-V": {"set_by": "the products' parting", "ΔH_kJ_per_mol": 364, "log10_of_the_prefactor_of_exp(−ΔH/RT)_per_s": 19.2}}, "300 °C": {"log10_of_the_rate_per_s": {"ωB97M-V": -14.0, "PBE0-D3(BJ)": -13.7, "r²SCAN-D4": -13.5, "ωB97M(2)": -15.2, "CCSD(T)": -16.1}, "spread_across_methods_in_powers_of_ten": 2.5, "in_ωB97M-V": {"set_by": "the products' parting", "ΔH_kJ_per_mol": 363, "log10_of_the_prefactor_of_exp(−ΔH/RT)_per_s": 19.1}}, "400 °C": {"log10_of_the_rate_per_s": {"ωB97M-V": -9.0, "PBE0-D3(BJ)": -8.8, "r²SCAN-D4": -8.7, "ωB97M(2)": -10.1, "CCSD(T)": -10.8}, "spread_across_methods_in_powers_of_ten": 2.2, "in_ωB97M-V": {"set_by": "the products' parting", "ΔH_kJ_per_mol": 362, "log10_of_the_prefactor_of_exp(−ΔH/RT)_per_s": 19.0}}}, "species": [{"species": "ScCl2(NMe2)", "name": "dichloro(dimethylamido)scandium", "formula": "C2H6Cl2NSc", "spin": "singlet", "starts_relaxed": {"by the learned potential": 24, "by DFT, until clearly higher": 1}, "in_PBE0-D3(BJ)": {"bonds_to_the_centre": [{"ligand": "Cl", "count": 2, "distances_Å": {"Sc–Cl": 2.311}, "bond_order": 0.84, "relaxed_force_constant_N_per_m": 190, "ligand's_intrinsic_charge_e": -0.51}, {"ligand": "NMe2", "count": 1, "distances_Å": {"Sc–N": 1.937}, "bond_order": 1.06, "relaxed_force_constant_N_per_m": 315, "ligand's_intrinsic_charge_e": -0.3}], "angles_degrees": {"Cl–Sc–Cl": [126], "Cl–Sc–N": [117]}, "centre's_charge_e": {"intrinsic": 1.31, "Bader": 1.97}, "dipole_moment_D": 3.29, "highest_filled_level_eV": -6.98, "orbital_gap_eV": 4.74, "zero_point_energy_kJ_per_mol": 220.3, "entropy_at_298_K_J_per_mol_K": 399, "strongest_harmonic_infrared_bands_[cm⁻¹,km/mol]": [[465, 176], [588, 91], [990, 129], [2989, 159], [3032, 67]], "atoms_Å": "Sc 0.000 0.000 0.000; Cl 1.511 0.567 -1.654; Cl -0.328 1.110 2.000; C -1.022 -2.369 -1.519; N -1.104 -1.558 -0.325; C -2.102 -2.042 0.603; H -0.760 -3.407 -1.278; H -1.979 -2.387 -2.057; H -0.262 -1.981 -2.202; H -2.145 -1.412 1.494; H -3.101 -2.048 0.147; H -1.882 -3.068 0.926"}}, {"species": "ScCl2", "name": "scandium dichloride", "formula": "Cl2Sc", "spin": "doublet", "⟨S²⟩_in_ωB97M-V": 0.751, "starts_relaxed": {"by the learned potential": 8, "by DFT, until clearly higher": 3}, "in_PBE0-D3(BJ)": {"bonds_to_the_centre": [{"ligand": "Cl", "count": 2, "distances_Å": {"Sc–Cl": 2.284}, "bond_order": 0.89, "relaxed_force_constant_N_per_m": 189, "ligand's_intrinsic_charge_e": -0.49}], "angles_degrees": {"Cl–Sc–Cl": [135]}, "centre's_charge_e": {"intrinsic": 0.98, "Bader": 1.46}, "centre's_intrinsic_spin_population": 1.03, "dipole_moment_D": 3.52, "highest_filled_level_eV": -5.46, "orbital_gap_eV": 2.85, "zero_point_energy_kJ_per_mol": 5.2, "entropy_at_298_K_J_per_mol_K": 300, "strongest_harmonic_infrared_bands_[cm⁻¹,km/mol]": [[350, 75], [462, 177]], "atoms_Å": "Sc 0.000 0.000 0.000; Cl 2.242 -0.283 -0.335; Cl -1.872 -0.150 -1.300"}}, {"species": "NMe2", "name": "dimethylaminyl radical", "formula": "C2H6N", "smiles": "C[N]C", "spin": "doublet", "⟨S²⟩_in_ωB97M-V": 0.754}], "run_times": ["search over shapes, conformers and spins, with the learned potential OrbMol-v2, 3 runs (3 to 12 atoms): 11 to 42 s each on 4 vCPUs (AMD EPYC).", "PBE0-D3(BJ) relaxations and vibrations, in the DFT code, 3 runs (3 to 12 atoms): 16 to 293 s each on 4 vCPUs (AMD EPYC).", "single points in four functionals, with PBE0's charges and bond orders, in the DFT code, 3 runs (3 to 12 atoms): 31 to 226 s each on 4 vCPUs (AMD EPYC).", "CCSD(T) in a triple-zeta basis, and MP2 in a quadruple-zeta one, in the DFT code (12 atoms): 88 s on 16 vCPUs (AMD EPYC).", "CCSD(T) in a triple-zeta basis, and MP2 in a quadruple-zeta one, in the DFT code (3 atoms): 61 s on 4 vCPUs (AMD EPYC).", "CCSD(T) in a triple-zeta basis, and MP2 in a quadruple-zeta one, in the DFT code (9 atoms): 28 s on 8 vCPUs (AMD EPYC).", "PBE0-D3(BJ) single points of the two unrelaxed fragments, in the DFT code (3 atoms): 13 s on 4 vCPUs (AMD EPYC)."]}